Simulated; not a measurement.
{"formula": "VCrC2", "space_group": "R-3m", "property": "magnetocrystalline anisotropy and orbital moments", "method": {"name": "r²SCAN with spin–orbit coupling, in the projected form, by second variation, summed by tetrahedra", "program": "dft", "known_error": "On 20 ferromagnetic metals in our tests, given their measured structures and orders, it had the measured easy direction for 16 and the anisotropy constant within a factor of two for 10, but another order can reverse its sign. r²SCAN has no unique form for spins that can tilt. On 60 random magnets with small cells, in the DFT code but with smearing, older PAW data and coarser k-meshes, the spin–orbit part in its multicollinear form, which we trust less, differed from the projected form's by a median of 21%, and had the other sign for 6. In the projected form, second variation came within 10% of self-consistent runs for 56 of the 58 of those that had both."}, "notes": ["The anisotropy is for 0 K, and includes the dipolar energy. We haven't tested the orbital moments against measurements.", "The remaining notes are on the crystal's structure and ground state.", "r²SCAN puts the magnetic metals Cr, Fe and Co too low in energy beside many of their compounds, so one that has been made can seem unstable, most of all where that element is among its competing phases.", "r²SCAN can give a metal moments that are too large, or that the real one lacks, and can choose the wrong order."], "caution": "The crystal's structure or ground state is in some doubt; see the notes after the results.", "values": {"anisotropy_constant_MJ_per_m3": 0.078, "anisotropy_energy_meV_per_magnetic_atom": 0.017, "easy_axis": "a", "hard_axis": "[0.50 1 0.38]", "direction_is_clear_of_the_k_point_error": true, "orbital_moments_μB": {"spins along a": {"V": -0.002, "Cr": -0.013}, "spins along [0.50 1 −0.08]": {"V": -0.002, "Cr": -0.016}}}, "structure": {"cell": {"a": 2.942, "c": 14.217}, "sites": [["V", "3a", 0, 0, 0], ["Cr", "3b", 0, 0, 0.5], ["C", "6c", 0, 0, 0.2504]], "relaxed_in": "r²SCAN", "starting_structure": "a calculated one from the Alexandria database"}, "ground_state": {"method": "r²SCAN", "program": "dft", "energy_above_hull_meV_per_atom": 93, "magnetic_order": "antiferromagnetic"}, "notes_on_the_results": {"notes": ["In the calculated order, spins are opposed in 2/3 of the Cr–Cr pairs at 2.94 Å. The real crystal's pattern can be another.", "Spin–orbit coupling is added to the collinear state by second variation. In r²SCAN the spin moments within atomic spheres are V ±0.25, Cr ±1.74 μB.", "The easiest direction is a. Spins along [0.50 1 −0.08] cost 0.0172 meV per magnetic atom more, and along [0.50 1 0.38], the hardest, 0.0273. The barrier between the first two is K = 0.078 MJ/m³, to within about 0.002 from the k-points and how they are summed. The order has less symmetry than the crystal, and this is for the domain whose spins are reversed by the shortest step along [110] and kept by that along a.", "In meV per magnetic atom, the energy along [0.50 1 −0.08] less that along a is made of −0.0165 from spin–orbit coupling in second variation with smearing, +0.0010 from removing the smearing and +0.0327 from the dipolar fields between the atoms (without a sample's shape). Half the change in each element's spin–orbit energy is V +0.0051, Cr −0.0216, C +0.0000. That splits what two elements cause together equally between them, and would add up to the first part if second order were exact.", "Orbital moments are means over a site's atoms, projected on orthogonalised (Löwdin) atomic orbitals, in second variation, and positive where parallel to the atom's spin.", "The dipolar part is summed over the spin density of the run without spin–orbit coupling. It leaves out each atom's field on itself, taking an atom to be all the points that lie nearest to it. With touching spheres as the atoms, it would be +0.0320 meV per magnetic atom, in place of +0.0327.", "In its projected form, r²SCAN sees the spin density only along the direction that is being tested, so a tilt of the spins away from that direction has no exchange field.", "The finest k-mesh has 4,320 points. The directions' energies are summed on it by tetrahedra, which have no smearing but converge more slowly with the k-mesh. The density, the spin and orbital moments and the elements' shares have a Gaussian smearing of 0.1 eV. The PAW data and the cutoff, of 528 eV, are the defaults of the DFT code.", "The remaining notes are on the crystal's structure and ground state.", "In its magnetic order, a distortion strains the crystal by up to 1.0%, which is averaged out in the structure that is given."]}, "run_times": {"this_property": ["r²SCAN single point (8 atoms, 540 k-points, spin-polarised): 16 s on 4 vCPUs (Intel Xeon).", "NumPy and SciPy, dipolar sum over the spin density: 3 s on 4 vCPUs (Intel Xeon).", "r²SCAN single point with force-theorem magnetic anisotropy, continued from the converged state (8 atoms, 540 k-points, 4,320-point k-mesh for the non-self-consistent bands, spin-polarised): 4.3 min on 4 vCPUs (Intel Xeon).", "Together these used 19 vCPU-minutes."]}}